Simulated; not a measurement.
{"formula": "FrCuAmS3", "space_group": "Cmcm", "property": "magnetic ground state among collinear orders", "method": {"name": "r²SCAN+rVV10", "program": "dft", "known_error": "On compounds of Ce, Yb and the actinides in our tests, it told rightly whether a magnet has a net moment or is an antiferromagnet in 29 of 41, and gave moments to 30 of 43 that have no magnetic order."}, "notes": ["The moments are spins alone, and a site's is that within a sphere whose radius is about 0.4 of its atom's shortest bond.", "A label such as S1 counts that element's sites, in the structure's order.", "The values with spin–orbit coupling rest on a further run, with no atom moved and the spins started along c. All the others leave it out.", "Nearly all the compounds of Am and Fr from which the hull is built are copies of like elements' compounds, so a missing competing phase is likelier than usual.", "A partly filled 5f shell has several states in r²SCAN, and a calculation can end in one that is up to 0.1 eV per atom above the lowest, with another gap and another ranking of the magnetic orders. In our tests against measurement, r²SCAN bound trivalent americium too weakly, by about 0.8 eV for each Am atom, and tetravalent by 0.4. So it can make americium divalent where it really isn't.", "The moments on americium are the spins alone, without the orbital moment. In trivalent americium, the usual kind, the orbital moment cancels the spin, so americium may really have no moment.", "r²SCAN puts the filled 5f levels of americium too high and the empty ones too low, which can close a gap.", "r²SCAN+rVV10 can give a metal moments that are too large, or that the real one lacks, and can choose the wrong order."], "caution": "Some of these results are doubtful; see the notes after them.", "structure": {"cell": {"a": 3.993, "b": 15.435, "c": 10.372}, "sites": [["Fr", "4c", 0, 0.2624, 0.25], ["Cu", "4c", 0, 0.539, 0.25], ["Am", "4a", 0, 0, 0], ["S", "4c", 0, 0.9533, 0.25], ["S", "8f", 0, 0.3872, 0.5609]], "relaxed_in": "r²SCAN+rVV10", "starting_structure": "a guess, made by putting other elements into another crystal's structure, with its cell estimated from like compounds, by learned potentials and a fit to DFT's volumes"}, "values": {"magnetic_order": "antiferromagnetic", "kind_of_order_is_decided_in_this_method": false, "net_moment_μB_per_formula_unit": 0.0, "site_moments_μB": {"Cu": [0.24, -0.24], "Am": [5.57, -5.57], "S1": [0.17, -0.17], "S2": [0.17, -0.17]}, "with_spin_orbit": {"sizes_of_spin_moments_μB": {"Cu": 0.21, "Am": 5.32, "S": 0.15}}, "without_it_on_the_same_k_points": {"sizes_of_spin_moments_μB": {"Cu": 0.23, "Am": 5.57, "S": 0.17}}, "list_of_orders": [{"order": "the ground state's order (spins opposed in none of the Am–Am pairs at 3.99 Å, none at 5.19 Å and all at 7.97 Å)", "energy_meV_per_magnetic_atom": -0.2}, {"order": "parallel spins", "energy_meV_per_magnetic_atom": 0}, {"order": "spins opposed in half of the Am–Am pairs at 3.99 Å, none at 5.19 Å and 1/4 at 7.97 Å", "energy_meV_per_magnetic_atom": 42}, {"order": "spins opposed in none of the Am–Am pairs at 3.99 Å, half at 5.19 Å and none at 7.97 Å", "energy_meV_per_magnetic_atom": 64}, {"order": "spins opposed in none of the Am–Am pairs at 3.99 Å, all at 5.19 Å and none at 7.97 Å", "energy_meV_per_magnetic_atom": 137}]}, "ground_state": {"method": "r²SCAN+rVV10", "program": "dft", "energy_above_hull_meV_per_atom": 0}, "notes_on_the_results": {"notes": ["By their coarse meshes of k-points, the list's energies can be several meV off.", "The magnetic order is undecided, since the lowest states are too close to rank with confidence. One of them has a net moment of 5.0 μB per formula unit, and the values are for another. Spins are parallel out to 6.55 Å, and opposed in 2/3 of the Am–Am pairs at 7.98 Å and in 2/3 at 9.51 Å. The spins form alternating (010) layers, 7.7 Å apart. The pairs that S bridges at over 140° are Am–S–Am at 5.19 Å (149°), all parallel.", "This is the lowest state found from ten collinear starts. The list's distances and energies, per Am, are from rougher runs with fewer k-points, on the structure relaxed from parallel spins. With the full k-points, and relaxed only where that promised a gain, this state lies 0.5 meV per Am below parallel spins. Relaxing this order promised next to no gain, so its structure is the one to which the parallel start relaxed. The list leaves out further states, from +64 up."]}}